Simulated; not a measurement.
{"formula": "La4Sn2C", "space_group": "I4/mmm", "property": "plasma frequency and Fermi velocity", "method": {"name": "r²SCAN", "program": "The DFT code and BoltzTraP2 26.3.1", "known_error": "In our tests on 28 metals, its plasma frequencies missed the measured ones by 13% in the median and were mostly too high, most of all in the magnets Fe and FeSn, at 1.7 and 2.6 times the measured."}, "notes": ["BoltzTraP2 interpolated the bands from 1624 irreducible k-points. The sums over the Fermi surface are at 300 K, without spin–orbit coupling. The plasma frequency is Drude's, unscreened. All electrons are taken to have one mean free path λ, which isn't calculated. Correlations that make electrons heavier are left out."], "caution": "Some of these results are doubtful; see the notes after them.", "structure": {"cell": {"a": 5.116, "c": 16.966}, "sites": [["La", "4c", 0, 0.5, 0], ["La", "4e", 0, 0, 0.1643], ["Sn", "4e", 0, 0, 0.361], ["C", "2a", 0, 0, 0]], "relaxed_in": "r²SCAN", "starting_structure": "a calculated one from the Alexandria database"}, "values": {"plasma_frequency_eV": 0.94, "rms_fermi_velocity_1e5_m_per_s": 3.21, "resistivity_times_mean_free_path_1e-16_ohm_m2": 193, "lowest_plasma_frequency_eV": 0.88, "highest_plasma_frequency_eV": 1.07, "resistivity_times_mean_free_path_along_best_axis_1e-16_ohm_m2": 163, "resistivity_times_mean_free_path_along_worst_axis_1e-16_ohm_m2": 212}, "ground_state": {"method": "r²SCAN", "program": "dft", "energy_above_hull_meV_per_atom": 45, "magnetic_order": "none"}, "notes_on_the_results": {"notes": ["The plasma frequency is 0.88 eV in the ab plane and 1.07 along c, with a root mean square of 0.94. On their own k-mesh, these sums have 0.11 states per eV and atom at the Fermi level.", "The resistivity times λ is 212 × 10⁻¹⁶ Ω m² in the ab plane and 163 along c, with a harmonic mean of 193.", "In this method it has few carriers, whose number rests on a slight overlap of the bands, so these figures are only rough."]}, "run_times": {"this_property": ["r²SCAN single point with band energies, 2 runs (7 atoms, 243 k-points): 16 s (bands at 46 k-points) and 18 s (bands at 100 k-points) on 4 vCPUs (Intel Xeon).", "r²SCAN single point with band energies, 7 runs (7 atoms, 243 k-points): from 8 s (bands at 244 k-points) to 30 s (bands at 1,624 k-points) on 16 vCPUs (AMD EPYC), summing to 1.7 min.", "BoltzTraP2, band interpolation and Boltzmann transport, 5 runs (7 atoms, 10 bands): from 3 s (46 irreducible k-points) to 20 s (1,624 irreducible k-points) on 4 vCPUs (AMD EPYC), summing to 36 s.", "Together these used 32 vCPU-minutes."]}}